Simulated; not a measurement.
{"material": "amorphous Si₆₆Al₂₆La₈ oxynitride with 56% N", "family": "silicate glasses and oxynitrides", "design": {"base": "Si", "second": "La", "second_percent": 8, "third": "Al", "third_percent": 26, "fourth": null, "fourth_percent": 0, "nitrogen": 56}, "nominal_atomic_percent": {"Al": 10.7, "La": 3.29, "N": 32.95, "O": 25.89, "Si": 27.16}, "method": "One cell of this glass, which learned potentials quenched from the melt and DFT then relaxed. One cell's values scatter about the glass's. Springs kept the hot anions from pairing. So fast a quench leaves more disorder than a real glass has, and the composition may really crystallise or unmix. VASP then calculated the cells in r²SCAN+rVV10 at one k-point, without spin. A cell counts as relaxed if no force is over 0.15 eV/Å. A learned potential proposes how the ions follow a strain or a field, and directions in which it slides are pinned. That can leave one cell's modulus a fifth too high. The moduli are Voigt's averages, an upper bound. Neighbours are counted within 1.32 times the cation's usual distance to its three nearest anions, and their means are over the cations. The mean bond length averages each kind of bond's median. The formation energy is from the elements' crystals and molecules, whose runs had their own cutoff and k-meshes, with no correction. The electrons' responses are plain r²SCAN's. The spectrum is of independent electrons on a finer mesh, with the empty bands raised by HSE06's shift. Tauc's line is fitted where α is 30,000 to 200,000 per cm, and no gap is given where it ends well below the cells' lowest transitions. The index is at 633 nm, from ε∞ in a finite field, with that spectrum's dispersion.", "check_against_measurements": {"summary": "Against measurements on dense films and bulk glasses of oxides and oxynitrides, this method's mean error, and its root-mean-square error in a change, were: density 1% low and 5% (45 cases); Young's modulus 18% low and 21% (29 cases); index 1% high and 3% (34 cases); dielectric constant κ 3% low and 37% (76 cases); Tauc gap 13% low and 23% (31 cases, and 1 with no value). Over amorphous materials of all sorts, they were 1% high and 2% for 50 bond lengths, and 1% high and 13% for 53 coordination numbers. No formation energy or thermal conductivity was compared.", "properties": {"density": {"bar": "met", "least_change_taken_as_resolved": "12%"}, "Young's modulus": {"bar": "missed, with an error in a change of 21% (23% among films), against a bar of 11% and 64% for predicting no change", "least_change_taken_as_resolved": "26%"}, "refractive index": {"bar": "missed, with an error in a change of 4.1% among films, against a bar of 3.5% and 19% for predicting no change", "least_change_taken_as_resolved": "7%"}, "dielectric constant κ": {"bar": "missed, with an error in a change of 37% (45% among films), against a bar of 15% and 90% for predicting no change", "least_change_taken_as_resolved": "45%"}, "Tauc gap": {"bar": "missed, with an error in a change of 23%, against a bar of 9% and 39% for predicting no change", "least_change_taken_as_resolved": "26%"}, "mean bond length": {"bar": "missed, with an error in a change of 2.7% among films, against a bar of 2% and 22% for predicting no change", "least_change_taken_as_resolved": "4%"}, "mean coordination number": {"bar": "missed, with an error in a change of 13% (15% among films), against a bar of 10% and 69% for predicting no change", "least_change_taken_as_resolved": "17%"}}}, "atoms_in_the_cell": {"Al": 11, "La": 3, "N": 34, "O": 26, "Si": 28}, "density_g_per_cm3": 3.209, "youngs_modulus_gpa": 163.8, "mean_coordination": 4.333, "mean_bond_length_angstrom": 1.853, "formation_energy_ev_per_atom": -1.962, "static_dielectric_constant": 8.471, "refractive_index": 1.861, "tauc_gap_ev": 5.012, "bulk_modulus_gpa": 113.206, "shear_modulus_gpa": 65.06, "electronic_dielectric_constant": 3.392, "hse06_gap_between_levels_at_gamma_ev": 4.434, "failures": [], "structure_from_the_learned_potential": {"cubic_cell_side_angstrom": 10.746, "positions_angstrom": {"Al": [[0.976, 0.906, 0.399], [6.272, 3.047, 6.215], [6.772, 8.17, 2.36], [8.013, 4.207, 9.471], [5.35, 1.148, 3.998], [0.469, 5.845, 4.177], [3.856, 0.456, 9.09], [10.451, 6.875, 6.869], [1.879, 9.16, 8.145], [4.772, 5.623, 6.683], [7.75, 0.986, 8.434]], "La": [[7.933, 8.199, 8.166], [1.599, 4.265, 1.62], [10.51, 9.586, 3.407]], "N": [[8.019, 6.808, 1.834], [5.717, 0.374, 8.269], [10.282, 6.92, 8.767], [1.168, 2.476, 5.944], [9.208, 2.795, 4.744], [1.318, 8.692, 9.878], [3.208, 5.907, 2.177], [4.79, 0.063, 10.607], [5.149, 3.83, 7.326], [3.029, 1.79, 8.062], [0.404, 5.472, 5.967], [10.142, 4.85, 2.771], [6.325, 1.622, 1.618], [1.402, 10.407, 1.668], [8.498, 2.642, 2.013], [5.933, 8.437, 9.339], [3.815, 6.545, 7.984], [7.101, 4.508, 5.419], [9.927, 0.489, 5.348], [9.812, 4.241, 9.927], [1.964, 4.519, 4.119], [7.291, 1.464, 6.554], [3.734, 6.931, 10.364], [8.901, 10.575, 1.833], [3.251, 8.749, 1.511], [4.596, 5.486, 4.745], [6.984, 4.456, 0.239], [10.614, 6.575, 0.568], [2.112, 9.63, 4.191], [6.318, 4.493, 2.594], [6.234, 6.85, 6.603], [7.292, 0.762, 3.954], [7.595, 10.645, 9.959], [4.168, 0.397, 2.735]], "O": [[10.222, 8.708, 6.463], [9.414, 8.905, 10.488], [8.464, 2.433, 9.184], [0.251, 2.253, 8.39], [3.577, 9.331, 8.565], [5.446, 2.862, 4.524], [0.745, 2.596, 0.178], [6.621, 9.432, 6.304], [1.575, 5.369, 9.698], [4.321, 8.421, 5.411], [10.098, 0.78, 10.355], [1.937, 8.298, 6.653], [2.298, 7.003, 4.471], [3.627, 4.122, 9.461], [7.705, 5.151, 8.058], [6.258, 9.693, 1.744], [4.855, 0.545, 5.576], [2.295, 0.212, 10.148], [8.779, 6.698, 6.323], [10.437, 7.231, 3.237], [0.285, 2.291, 3.234], [6.626, 8.066, 4.066], [5.588, 6.982, 1.546], [2.63, 4.279, 7.032], [1.005, 10.734, 7.402], [9.031, 10.552, 7.805]], "Si": [[6.925, 3.253, 1.524], [8.93, 10.425, 0.165], [10.159, 2.57, 9.749], [6.031, 10.108, 9.688], [1.449, 1.688, 7.471], [8.307, 1.367, 5.145], [2.703, 8.428, 5.227], [2.203, 9.506, 0.355], [5.871, 4.476, 4.225], [4.399, 7.832, 9.0], [3.699, 3.374, 7.973], [7.823, 1.035, 2.352], [5.923, 8.111, 5.498], [9.649, 6.362, 2.013], [5.989, 0.183, 6.62], [10.631, 7.897, 10.169], [9.574, 3.282, 3.123], [2.858, 10.04, 2.737], [3.193, 5.717, 3.864], [3.161, 5.695, 9.332], [10.727, 1.99, 4.871], [3.892, 7.145, 1.274], [1.55, 4.219, 5.815], [6.752, 5.699, 1.441], [10.715, 5.597, 9.812], [10.212, 10.283, 6.757], [7.52, 5.698, 6.516], [5.284, 0.238, 1.432]]}}, "structure_relaxed_by_dft": {"cubic_cell_side_angstrom": 10.737, "positions_angstrom": {"Al": [[0.967, 0.907, 0.394], [6.274, 3.055, 6.216], [6.773, 8.174, 2.352], [7.999, 4.205, 9.45], [5.332, 1.155, 4.011], [0.492, 5.857, 4.172], [3.848, 0.447, 9.073], [10.446, 6.869, 6.867], [1.875, 9.146, 8.129], [4.766, 5.62, 6.681], [7.718, 0.973, 8.429]], "La": [[7.936, 8.186, 8.186], [1.659, 4.174, 1.649], [10.505, 9.588, 3.399]], "N": [[8.015, 6.804, 1.824], [5.717, 0.369, 8.268], [10.284, 6.904, 8.763], [1.177, 2.463, 5.932], [9.205, 2.799, 4.736], [1.345, 8.672, 9.868], [3.213, 5.881, 2.177], [4.768, 0.047, 10.599], [5.143, 3.829, 7.321], [3.031, 1.78, 8.05], [0.409, 5.468, 5.967], [10.159, 4.856, 2.772], [6.323, 1.628, 1.579], [1.416, 10.408, 1.662], [8.489, 2.65, 2.015], [5.924, 8.409, 9.335], [3.799, 6.529, 7.976], [7.103, 4.51, 5.413], [9.915, 0.487, 5.341], [9.791, 4.229, 9.914], [1.978, 4.509, 4.135], [7.279, 1.471, 6.545], [3.726, 6.912, 10.36], [8.886, 10.559, 1.833], [3.26, 8.741, 1.519], [4.601, 5.495, 4.749], [6.977, 4.465, 0.234], [10.609, 6.562, 0.569], [2.109, 9.632, 4.187], [6.301, 4.496, 2.585], [6.226, 6.853, 6.599], [7.272, 0.784, 3.946], [7.587, 10.597, 9.941], [4.152, 0.437, 2.727]], "O": [[10.219, 8.703, 6.494], [9.443, 8.903, 10.481], [8.431, 2.423, 9.185], [0.238, 2.25, 8.372], [3.578, 9.32, 8.548], [5.438, 2.868, 4.524], [0.75, 2.601, 0.174], [6.621, 9.429, 6.299], [1.575, 5.325, 9.694], [4.313, 8.414, 5.398], [10.076, 0.79, 10.349], [1.936, 8.284, 6.638], [2.289, 7.001, 4.442], [3.647, 4.107, 9.475], [7.704, 5.177, 8.054], [6.242, 9.696, 1.747], [4.839, 0.539, 5.58], [2.285, 0.222, 10.132], [8.773, 6.717, 6.315], [10.426, 7.248, 3.238], [0.293, 2.291, 3.224], [6.604, 8.067, 4.057], [5.581, 6.986, 1.544], [2.609, 4.263, 7.06], [1.0, 10.723, 7.393], [9.017, 10.561, 7.803]], "Si": [[6.925, 3.258, 1.51], [8.92, 10.411, 0.161], [10.136, 2.561, 9.738], [6.017, 10.079, 9.691], [1.447, 1.687, 7.467], [8.294, 1.378, 5.136], [2.694, 8.423, 5.211], [2.221, 9.502, 0.348], [5.87, 4.481, 4.221], [4.387, 7.815, 8.991], [3.698, 3.363, 7.977], [7.809, 1.04, 2.343], [5.915, 8.111, 5.499], [9.656, 6.351, 2.015], [5.983, 0.187, 6.618], [10.649, 7.879, 10.162], [9.569, 3.296, 3.119], [2.853, 10.041, 2.733], [3.196, 5.704, 3.866], [3.151, 5.676, 9.329], [10.719, 1.989, 4.865], [3.882, 7.132, 1.277], [1.548, 4.215, 5.822], [6.739, 5.705, 1.434], [10.708, 5.577, 9.813], [10.194, 10.282, 6.758], [7.517, 5.711, 6.504], [5.268, 0.249, 1.425]]}}, "run_times": ["melt and quench on the learned potential PET-MAD-S 1.6 (with VASP's single points, to correct its pressure), 6 runs (95 to 102 atoms): 6,116 to 9,518 s each on 4 vCPUs (AMD EPYC).", "r²SCAN+rVV10 relaxation in VASP, 6 runs (95 to 102 atoms): 260 to 671 s each on 16 vCPUs (AMD EPYC, Intel Xeon).", "r²SCAN response to a field in VASP, 4 runs (95 to 102 atoms): 746 to 1,733 s each on 16 vCPUs (AMD EPYC, Intel Xeon).", "r²SCAN+rVV10 force constants in VASP, 4 runs (95 to 102 atoms): 456 to 611 s each on 16 vCPUs (AMD EPYC, Intel Xeon).", "r²SCAN+rVV10 elastic constants in VASP, 6 runs (95 to 102 atoms): 658 to 1,317 s each on 16 vCPUs (AMD EPYC).", "HSE06 levels in VASP, 4 runs (95 to 102 atoms): 156 to 240 s each on 16 vCPUs (AMD EPYC).", "r²SCAN optical spectrum in VASP, 4 runs (95 to 102 atoms): 474 to 684 s each on 16 vCPUs (AMD EPYC)."]}